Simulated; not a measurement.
{"property": "adsorption energy", "adsorbate": "SiH3(NSi2H6)", "adsorbate_name": "trisilylamine", "adsorbate_formula": "H9NSi3", "surface": "bare C54-TiSi₂(001)", "series": ["Adsorption of the monoaminosilanes on bare C54-TiSi₂(001), changing the amino group", "Adsorption of SiH3(NSi2H6) on bare silicides and aluminides, changing the compound"], "definition": "The energy of the slab with one adsorbate, less those of the relaxed clean slab and the free adsorbate, so that a negative one means binding. It has no zero-point, thermal or spin–orbit term.", "method": "Plane-wave PAW DFT, with a dipole correction and Gaussian smearing of 0.2 eV, extrapolated to none. r²SCAN+rVV10 relaxed the slabs at a cutoff of 570 eV with a shifted 2×2 mesh, and their energies are single points with a Γ-centred 3×3 mesh. rev-vdW-DF2, vdW-DF2 and optB88-vdW each relaxed the lowest structure and its references again, with no search of its own (so a looser form may be lower in it) and with the slab scaled to its own lattice, at 510 eV (570 for vdW-DF2 and optB88-vdW). The free adsorbate is in a box, at Γ with 0.01 eV of smearing, relaxed from a conformer that the learned potential OrbMol chose. The DFT code's cutoffs are the middle of a smooth edge, and its single points have its search for lower electronic states. The slab's runs have no spin.", "slab": "The slab was cut from the bulk crystal, with 4 atomic layers. The lowest 2 are held at the bulk's places. Its cell has 32 Ti and 64 Si, and one adsorbate on one side, which is 0.64 per nm².", "search": "The learned potential PET-MAD with D3 and another learned potential proposed poses from 240 starts and 48 further moves. DFT took a few steps in 13 trials, and went on to relax 5. The search was for the whole molecule, and didn't look for its reactions, whose products may lie much lower. Starts were put in contact, so a barrier may lie between the gas and a structure here.", "known_errors": "This sort of face wasn't checked against measurements. On others r²SCAN+rVV10 mostly bound small adsorbates too strongly, with mean errors of 23% for atoms, radicals and CO on bare metals, 31% for other molecules there and 41% on bare conducting compounds. Against the RPA on its own structures, on Cu, Ru, Mo and TiN, r²SCAN+rVV10 bound molecules more strongly by 0.42 eV on average (44%, in 38 cases), and atoms and radicals by 0.45 eV (12%, in 17). rev-vdW-DF2 did so by 21% and 13%. In 70 random cases, two searches that were at least as thorough as this one differed by over 0.05 eV in five (by up to 1.2 eV, or about 50%), and in a sixth only one of them found a minimum with the molecule whole. So a lower structure is missed in a few per cent or more. In 25 cases, 1.3 to 2 times the area moved the energy by 0.02 eV on average (1%), and 0.19 at most. On ten metallic faces two more held layers moved CO's and O's energies by 0.06 eV on average (2%), and by 0.13 at most.", "notes": ["This four-layer slab takes a slight (2×1) distortion, which is calculated and not a measured one.", "The energies here count from a higher, metastable form."], "adsorption_energy_eV": {"r²SCAN+rVV10": -1.73, "rev-vdW-DF2": -1.64, "vdW-DF2": null, "optB88-vdW": null}, "why_null": {"vdW-DF2": "The slab doesn't keep its form in that functional, where atoms of the clean one moved by up to 1.0 Å.", "optB88-vdW": "The slab doesn't keep its form in that functional, where atoms of the clean one moved by up to 1.2 Å."}, "agreement": "The 2 functionals agree on the sign. They span 0.09 eV, or 5% of r²SCAN+rVV10's value.", "lower_product_from_another_start": {"about": "So in r²SCAN+rVV10 the whole adsorbate is at best metastable. The barrier to this wasn't calculated and may be high, and other products may lie lower.", "binding": "It is split into H8NSi3 (bonded to the surface's Si and Ti) and H (bonded to the surface's Si and Ti). Within the adsorbate 1 Si–H bond opened. Within the slab 3 Si–Si and 2 Si–Ti bonds opened and 1 Si–Ti and 2 Si–Si bonds formed.", "energy_from_the_same_zero_eV": {"r²SCAN+rVV10": -2.13, "rev-vdW-DF2": -2.08, "vdW-DF2": null, "optB88-vdW": null}, "why_null": {"vdW-DF2": "The slab doesn't keep its form in that functional, where atoms of the clean one moved by up to 1.0 Å.", "optB88-vdW": "The slab doesn't keep its form in that functional, where atoms of the clean one moved by up to 1.2 Å."}}, "in_r²SCAN+rVV10": {"geometry": {"about": "A bond here is a distance within 0.4 Å of the sum of two covalent radii, or 0.3 Å with H.", "binding": "1 of its Si is bonded to 1 Si and 1 Ti of the surface; 4 of its H are each bonded to 1 Ti of the surface. Within the slab 2 Si–Si and 2 Si–Ti bonds opened and 1 Si–Ti and 1 Si–Si bonds formed.", "bonds_to_the_surface": {"adsorbate Si (which had bonds to 3 H and 1 N) to surface Ti": {"ang": [2.63], "bond_index_ICOBI": [0.31]}, "adsorbate H (which had bonds to 1 Si) to surface Ti": {"ang": [1.88, 1.89, 2.01, 2.04], "bond_index_ICOBI": [0.29, 0.27, 0.14, 0.12]}, "adsorbate Si (which had bonds to 3 H and 1 N) to surface Si": {"ang": [2.46], "bond_index_ICOBI": [0.52]}}, "height_of_its_lowest_Si_over_the_outermost_Si_and_Ti_ang": 1.72, "its_most_changed_bonds_free_and_adsorbed_ang": {"Si–H": [[1.484, 1.696], [1.485, 1.673], [1.485, 1.538], [1.484, 1.531]], "Si–N": [[1.733, 1.803], [1.733, 1.712], [1.733, 1.722]]}, "largest_move_in_the_slab_but_for_H_ang": {"Si": 1.23}, "shortest_distance_to_its_periodic_images_ang": 7.59}, "parts_of_the_energy_eV": {"straining_the_slab": 0.45, "straining_the_adsorbate": 2.44, "joining_the_two_in_those_shapes": -4.62}, "rVV10's_term_within_the_whole_eV": -0.52, "bader_charges_e": {"net_on_the_adsorbate's_atoms": -0.75, "at_its_closest_bonds_before_and_after": {"adsorbate H (which had bonds to 1 Si)": [-0.7, -0.67], "surface Ti": [1.23, 1.32], "adsorbate Si (which had bonds to 3 H and 1 N)": [2.91, 2.1], "surface Si": [-0.66, -0.62]}}, "dipole_of_the_free_adsorbate_debye": 0.01, "work_function_clean_and_covered_eV": [3.84, 3.91], "d_band_centre_of_the_clean_site_from_the_fermi_level_eV": {"Ti": 0.96}, "other_relaxed_structures": [{"binding": "3 of its Si are each bonded to 1 Ti of the surface; 3 of its H are each bonded to 1 Ti of the surface; its N is bonded to 1 Si of the surface.", "closest_bonds": ["adsorbate Si (which had bonds to 3 H and 1 N) to surface Ti, 2.56 Å", "adsorbate Si (which had bonds to 3 H and 1 N) to surface Ti, 2.57 Å"], "energy_from_the_same_zero_eV": -1.73}, {"binding": "1 of its Si is bonded to 1 Si and 1 Ti of the surface; 3 of its H are each bonded to 1 Ti of the surface. Within the slab 2 Si–Si bonds formed.", "closest_bonds": ["adsorbate Si (which had bonds to 3 H and 1 N) to surface Ti, 2.62 Å", "adsorbate H (which had bonds to 1 Si) to surface Ti, 1.87 Å"], "energy_from_the_same_zero_eV": -1.71}, {"binding": "3 of its H are each bonded to 1 Ti of the surface; 1 of its Si is bonded to 1 Ti of the surface.", "closest_bonds": ["adsorbate H (which had bonds to 1 Si) to surface Ti, 1.79 Å", "adsorbate Si (which had bonds to 3 H and 1 N) to surface Ti, 2.69 Å"], "energy_from_the_same_zero_eV": -1.64}], "structure": {"about": "In Å, from the slab's nearest atom, with z along the outward normal.", "cell_ang": [[12.547, 0.0, 0.0], [-1.763, 12.492, 0.0], [0.0, 0.0, 27.0]], "adsorbate": ["Si 2.82 1.54 3.04", "H 3.59 2.09 4.18", "H 3.85 1.58 1.91", "H 2.49 0.11 3.23", "Si 0.10 2.05 1.64", "N 1.43 2.50 2.77", "Si 1.38 4.20 3.05", "H 0.24 0.40 1.82", "H -1.15 2.19 2.46", "H -0.16 3.68 1.23", "H 2.54 4.61 3.88", "H 1.61 5.08 1.81", "H 0.11 4.64 3.66"], "nearest_atoms_of_the_slab": ["Ti 0.00 0.00 0.00", "Ti 0.81 4.72 0.00", "Ti 4.20 1.45 -0.10", "Si 1.63 2.19 -0.28", "Si 2.51 6.83 -0.14", "Si -2.01 5.26 -0.16", "Si -1.95 1.61 -0.38", "Si 3.54 3.96 -0.19", "Si -2.70 -0.39 0.64", "Si 2.62 -0.78 -0.17", "Si -0.08 7.33 -0.09", "Si 5.99 3.36 -0.05", "Si 5.16 -0.93 -0.15", "Ti -1.52 3.85 -2.19", "Si 6.96 1.04 0.00", "Si 1.13 3.39 -2.23", "Si 0.90 -2.78 -0.02", "Si -1.58 -2.27 -0.10", "Si -3.38 1.83 -2.29", "Ti -3.92 3.19 -0.12"]}}, "as_the_other_functionals_relaxed_it": {"rev-vdW-DF2": {"lattice_longer_by_percent": 0.6, "bond_from_its_Si_to_Ti_ang": 2.63}}, "orbital_levels_from_the_vacuum_eV": {"about": "An empty level within 1.2 eV of the vacuum is left out.", "r²SCAN+rVV10": {"free_adsorbate": {"highest_filled": -6.68}}}, "runs_below": "They are those on the slab with its adsorbate, and any that ran out of memory. The references' had like inputs, and are left out with their warnings. The first steps were stopped after six on purpose, which the DFT code can call a failure.", "run_times": ["relaxations with a learned potential, and not DFT (109 atoms): 23 s on one shared H100.", "search for poses with the learned potential PET-MAD-S 1.6.0 and D3 (109 atoms): 1,128 s on 16 vCPUs (AMD EPYC).", "r²SCAN+rVV10 first steps from several poses in the DFT code, 4 runs (109 atoms): 608 to 1,520 s each on 8 vCPUs (AMD EPYC, Intel Xeon).", "r²SCAN+rVV10 relaxation, 5 runs (109 atoms): 186 to 351 s each on 8 vCPUs (AMD EPYC).", "r²SCAN+rVV10 single point, 5 runs (109 atoms): 214 to 1,057 s each on 16 vCPUs (AMD EPYC, Intel Xeon).", "rev-vdW-DF2 relaxation, 2 runs (109 atoms): 178 to 215 s each on 8 vCPUs (AMD EPYC).", "rev-vdW-DF2 single point, 2 runs (109 atoms): 45 to 94 s each on 16 vCPUs (AMD EPYC, Intel Xeon).", "vdW-DF2 relaxation, 2 runs (109 atoms): 709 to 749 s each on 8 vCPUs (AMD EPYC).", "vdW-DF2 single point, 2 runs (109 atoms): 109 to 134 s each on 16 vCPUs (Intel Xeon).", "optB88-vdW relaxation, 2 runs (109 atoms): 308 to 384 s each on 8 vCPUs (AMD EPYC).", "optB88-vdW single point, 2 runs (109 atoms): 58 to 142 s each on 16 vCPUs (AMD EPYC, Intel Xeon)."]}